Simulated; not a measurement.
{"formula": "AcPuN2I", "space_group": "P2_1/m", "property": "magnetic ground state among collinear orders", "method": {"name": "r²SCAN+rVV10", "program": "dft", "known_error": "On compounds of Ce, Yb and the actinides in our tests, it told rightly whether a magnet has a net moment or is an antiferromagnet in 29 of 41, and gave moments to 30 of 43 that have no magnetic order."}, "notes": ["The moments are spins alone, and a site's is that within a sphere whose radius is about 0.4 of its atom's shortest bond.", "A label such as N1 counts that element's sites, in the structure's order.", "The values with spin–orbit coupling rest on a further run, with no atom moved and the spins started along c. All the others leave it out. A small change in an actinide's spin doesn't show that the coupling matters little.", "A partly filled 5f shell has several states in r²SCAN, and a calculation can end in one that is up to 0.1 eV per atom above the lowest, with another gap and another ranking of the magnetic orders.", "The moments on plutonium are the spins alone, without the orbital moment, which opposes the spin and is usually as large or larger. The real moments on plutonium, and their order, may be quite different, or they may vanish.", "r²SCAN puts the filled 5f levels of plutonium too high and the empty ones too low, so the real gap may be much wider than r²SCAN's, as it was by 1.5 to 2 eV in our tests of three dioxides."], "caution": "Some of these results are doubtful; see the notes after them.", "structure": {"cell": {"a": 7.577, "b": 4.256, "c": 8.142, "beta": 106.81}, "sites": [["Ac", "2e", 0.1695, 0.25, 0.4221], ["Pu", "2e", 0.1333, 0.25, 0.9127], ["N", "2e", 0.9762, 0.25, 0.1008], ["N", "2e", 0.9974, 0.25, 0.6431], ["I", "2e", 0.5416, 0.25, 0.2364]], "relaxed_in": "r²SCAN+rVV10", "starting_structure": "a calculated one from the Alexandria database"}, "values": {"magnetic_order": "antiferromagnetic", "kind_of_order_is_decided_in_this_method": true, "net_moment_μB_per_formula_unit": 0.0, "site_moments_μB": {"Pu": [3.54, -3.54, 3.47, -3.47], "N1": [0.21, -0.21, 0.1, -0.1], "N2": [0.09, -0.09]}, "with_spin_orbit": {"sizes_of_spin_moments_μB": {"Pu": 3.31, "N": {"from": 0.07, "to": 0.18}}}, "without_it_on_the_same_k_points": {"sizes_of_spin_moments_μB": {"Pu": 3.5, "N": {"from": 0.08, "to": 0.21}}}}, "ground_state": {"method": "r²SCAN+rVV10", "program": "dft", "energy_above_hull_meV_per_atom": 1}, "notes_on_the_results": {"notes": ["By their coarse meshes of k-points, the list's energies can be several meV off.", "Spins are opposed in 1/4 of the Pu–Pu pairs at 3.51 Å and in half at 4.26 Å. The spins form (210) layers 2.8 Å apart, two up and two down.", "This is the lowest state found from ten collinear starts. The list's distances and energies, per Pu, are from rougher runs with fewer k-points, on the structure relaxed from parallel spins. With the two compared states relaxed and with the full k-points, this state lies 2.3 meV per Pu below parallel spins. The order that is lowest in the list ends 1.2 meV per Pu above this one. The list leaves out further states, from +68 up.", "In its magnetic order, a distortion strains the crystal by up to 0.5% and shifts atoms by up to 0.03 Å, which is averaged out in the structure that is given. Before that averaging, half of Pu has 4 N (1 at 2.13, 1 at 2.20 and 2 at 2.29 Å) and half has 4 N at 2.15 to 2.27 Å.", "The ground state's band edges weren't searched for again with spin–orbit coupling, so its gap with that may be too wide."]}}